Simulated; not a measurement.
{"material": "amorphous Ge₂₈In₁₀Te₃₄S₂₈", "family": "selector and phase-change alloys", "design": {"base": "Te", "second": "S", "second_percent": 28, "third": "Ge", "third_percent": 28, "fourth": "In", "fourth_percent": 10}, "nominal_atomic_percent": {"Ge": 28.0, "In": 10.0, "S": 28.0, "Te": 34.0}, "method": "One cell of this glass, which learned potentials quenched from the melt and DFT then relaxed. One cell's values scatter about the glass's. The melts were cooled under a load, which was chosen to bring six trial glasses near their measured densities. So fast a quench leaves more disorder than a real glass has, and the composition may really crystallise or unmix. VASP then calculated the cells in r²SCAN+rVV10 at one k-point, without spin. A cell counts as relaxed if no force is over 0.15 eV/Å. A learned potential proposes how the ions follow a strain or a field, and directions in which it slides are pinned. That can leave one cell's modulus a fifth too high. The moduli are Voigt's averages, an upper bound. Neighbours are counted within 0.4 Å of the sum of their covalent radii but not across four-membered rings, and their means are over the atoms. The mean bond length averages each kind of bond's median. The formation energy is from the elements' crystals and molecules, whose runs had their own cutoff and k-meshes, with no correction. The electrons' responses are plain r²SCAN's. The spectrum is of independent electrons on a finer mesh, with the empty bands raised by HSE06's shift. Tauc's line is fitted where α is 100,000 to 400,000 per cm. The index is at 1550 nm, from that spectrum alone. The index leaves out the defects' absorption, below the Tauc gap or under 0.25 eV in r²SCAN. A nearly gapless cell's index can be a fifth from the others'.", "check_against_measurements": {"summary": "Against measurements on chalcogenide films and glasses, this method's mean error, and its root-mean-square error in a change, were: density 3% low and 4% (32 cases, and 1 with no value); Young's modulus 14% low and 20% (32 cases); index 7% high and 11% (18 cases); dielectric constant κ 4% high and 24% (8 cases, and 2 with no value); Tauc gap 22% low and 29% (27 cases). Over amorphous materials of all sorts, they were 1% high and 2% for 50 bond lengths, and 1% high and 13% for 53 coordination numbers. Between like materials the Tauc gap did no better than predicting no change. There were too few cases to judge dielectric constant κ. No formation energy or thermal conductivity was compared.", "properties": {"density": {"bar": "met", "least_change_taken_as_resolved": "10%"}, "Young's modulus": {"bar": "missed, with an error in a change of 20%, against a bar of 13% and 44% for predicting no change", "least_change_taken_as_resolved": "22%"}, "refractive index": {"bar": "missed, with an error in a change of 11%, against a bar of 3.5% and 22% for predicting no change", "least_change_taken_as_resolved": "13%"}, "mean bond length": {"bar": "missed, with an error in a change of 2.7% among films, against a bar of 2% and 22% for predicting no change", "least_change_taken_as_resolved": "4%"}, "mean coordination number": {"bar": "missed, with an error in a change of 13% (15% among films), against a bar of 10% and 69% for predicting no change", "least_change_taken_as_resolved": "17%"}}, "failed": {"Tauc gap, between like materials": "an error in a change of 29%, against a bar of 9% and 24% for predicting no change"}}, "atoms_in_the_cell": {"Ge": 28, "In": 10, "S": 28, "Te": 34}, "density_g_per_cm3": 4.737, "youngs_modulus_gpa": 24.656, "mean_coordination": 2.92, "mean_bond_length_angstrom": 2.548, "formation_energy_ev_per_atom": -0.161, "static_dielectric_constant": 19.165, "refractive_index": 3.392, "tauc_gap_ev": 0.782, "bulk_modulus_gpa": 16.483, "shear_modulus_gpa": 9.857, "electronic_dielectric_constant": 10.208, "hse06_gap_between_levels_at_gamma_ev": 1.007, "failures": [], "structure_from_the_learned_potential": {"cubic_cell_side_angstrom": 14.346, "positions_angstrom": {"Ge": [[3.446, 2.603, 1.912], [3.811, 6.2, 13.217], [6.752, 12.027, 1.893], [4.931, 2.923, 5.139], [1.537, 9.457, 13.593], [3.074, 6.41, 3.557], [7.395, 12.52, 9.29], [7.866, 4.663, 11.07], [10.103, 12.705, 2.285], [1.867, 14.252, 4.411], [4.81, 3.268, 11.33], [8.775, 8.061, 13.804], [13.569, 4.964, 6.247], [2.762, 11.171, 5.033], [8.115, 1.943, 7.148], [3.85, 8.089, 11.414], [4.444, 8.606, 3.484], [6.468, 9.045, 13.553], [12.02, 11.664, 8.915], [6.86, 1.632, 9.284], [10.089, 11.069, 11.839], [13.027, 5.561, 2.888], [12.467, 11.827, 1.907], [13.424, 2.89, 10.489], [6.13, 5.028, 8.071], [13.6, 11.796, 5.449], [13.409, 11.824, 13.89], [9.238, 4.75, 1.007]], "In": [[2.055, 2.369, 12.876], [9.187, 12.785, 6.013], [14.232, 8.644, 2.113], [8.174, 1.385, 3.422], [1.397, 9.514, 7.804], [12.644, 7.939, 8.988], [14.097, 5.769, 13.632], [1.289, 5.495, 9.388], [6.086, 5.646, 1.941], [12.781, 2.739, 2.574]], "S": [[5.776, 5.397, 11.299], [4.22, 2.264, 14.099], [6.95, 3.721, 6.143], [12.09, 9.819, 2.705], [10.336, 14.001, 4.109], [3.858, 9.249, 5.66], [9.198, 7.004, 1.407], [8.297, 4.61, 8.889], [1.754, 7.268, 14.064], [13.738, 12.9, 3.452], [7.365, 0.426, 5.67], [9.247, 13.379, 8.438], [0.669, 6.707, 3.594], [14.296, 6.875, 7.39], [2.589, 4.275, 11.279], [3.606, 5.15, 1.753], [12.664, 6.888, 0.984], [13.859, 10.024, 9.411], [5.18, 7.605, 0.315], [5.75, 2.735, 3.065], [0.582, 9.973, 5.357], [5.746, 14.06, 9.299], [13.683, 9.675, 13.223], [5.082, 2.99, 8.89], [10.414, 10.125, 9.853], [10.37, 9.677, 13.606], [7.238, 4.175, 0.315], [2.809, 10.081, 11.907]], "Te": [[7.843, 12.368, 11.841], [13.234, 5.86, 10.963], [11.405, 7.099, 4.364], [11.468, 1.374, 0.549], [3.682, 0.905, 6.18], [10.773, 1.937, 6.941], [0.964, 0.278, 11.444], [1.319, 13.096, 13.797], [6.516, 7.039, 4.252], [10.923, 3.783, 13.578], [11.098, 2.007, 9.719], [8.198, 14.128, 0.992], [0.321, 13.387, 7.262], [0.616, 3.526, 0.588], [11.824, 12.97, 12.201], [3.55, 13.943, 2.184], [0.288, 2.142, 4.488], [7.826, 2.097, 11.678], [1.898, 10.514, 1.6], [3.221, 4.833, 5.665], [8.72, 10.464, 2.63], [6.273, 8.941, 10.985], [9.622, 6.44, 11.906], [5.329, 12.719, 3.957], [2.76, 12.054, 7.719], [10.774, 5.454, 6.513], [6.103, 10.631, 8.028], [10.1, 7.617, 8.114], [5.255, 11.282, 14.306], [11.404, 10.758, 6.314], [3.216, 7.531, 8.884], [7.436, 10.651, 5.52], [0.345, 3.163, 8.122], [9.724, 3.773, 3.418]]}}, "structure_relaxed_by_dft": {"cubic_cell_side_angstrom": 14.344, "positions_angstrom": {"Ge": [[3.372, 2.533, 1.933], [3.79, 6.133, 13.254], [6.698, 12.005, 1.949], [5.005, 2.964, 5.171], [1.509, 9.489, 13.544], [3.042, 6.438, 3.559], [7.311, 12.512, 9.272], [7.843, 4.623, 11.098], [10.107, 12.687, 2.253], [1.825, 14.314, 4.439], [4.742, 3.175, 11.266], [8.787, 8.036, 13.802], [13.552, 4.975, 6.257], [2.767, 11.182, 4.903], [8.154, 2.023, 7.174], [3.817, 8.038, 11.44], [4.496, 8.596, 3.501], [6.464, 8.933, 13.58], [12.242, 11.688, 8.946], [6.86, 1.647, 9.253], [10.103, 11.04, 11.868], [13.043, 5.572, 2.906], [12.483, 11.857, 1.888], [13.481, 2.834, 10.555], [6.186, 5.081, 8.063], [13.583, 11.881, 5.387], [13.432, 11.922, 13.888], [9.219, 4.752, 0.973]], "In": [[2.071, 2.39, 12.851], [9.166, 12.823, 6.035], [14.254, 8.681, 2.162], [8.172, 1.342, 3.379], [1.496, 9.368, 7.566], [12.624, 8.03, 9.08], [14.126, 5.736, 13.652], [1.234, 5.519, 9.355], [6.011, 5.421, 2.026], [12.649, 2.731, 2.692]], "S": [[5.751, 5.314, 11.33], [4.218, 2.274, 14.11], [7.052, 3.805, 6.133], [12.093, 9.872, 2.737], [10.313, 14.018, 4.07], [3.742, 9.195, 5.685], [9.195, 6.991, 1.41], [8.343, 4.572, 8.921], [1.751, 7.301, 14.07], [13.668, 13.054, 3.426], [7.409, 0.511, 5.68], [9.192, 13.36, 8.489], [0.658, 6.741, 3.695], [14.261, 6.92, 7.373], [2.576, 4.301, 11.244], [3.5, 5.124, 1.773], [12.698, 6.91, 1.021], [14.036, 10.049, 9.303], [5.223, 7.478, 0.372], [5.748, 2.738, 3.057], [0.532, 10.051, 5.192], [5.695, 14.087, 9.298], [13.646, 9.77, 13.196], [5.095, 3.024, 8.809], [10.598, 10.085, 9.933], [10.364, 9.682, 13.663], [7.239, 4.111, 0.289], [2.768, 10.045, 11.809]], "Te": [[7.814, 12.267, 11.819], [13.215, 5.922, 10.987], [11.298, 7.078, 4.281], [11.423, 1.379, 0.57], [3.813, 0.87, 6.126], [10.81, 1.924, 7.064], [1.05, 0.305, 11.29], [1.351, 13.209, 13.697], [6.503, 6.937, 4.271], [10.917, 3.787, 13.554], [11.19, 1.792, 9.804], [8.198, 14.075, 0.969], [0.327, 13.406, 7.25], [0.517, 3.402, 0.572], [11.674, 13.057, 12.34], [3.513, 13.907, 2.167], [0.464, 2.361, 4.369], [7.828, 2.068, 11.671], [1.913, 10.55, 1.556], [3.254, 4.818, 5.689], [8.706, 10.472, 2.687], [6.272, 8.845, 11.006], [9.618, 6.378, 11.924], [5.359, 12.886, 4.033], [2.761, 12.012, 7.632], [10.739, 5.48, 6.491], [5.979, 10.631, 8.022], [10.098, 7.654, 8.05], [5.265, 11.178, 14.321], [11.423, 10.867, 6.374], [3.268, 7.444, 8.903], [7.401, 10.679, 5.55], [0.311, 3.12, 8.138], [9.676, 3.75, 3.404]]}}, "run_times": ["melt and quench on a learned NEP in LAMMPS, and an anneal on PET-MAD-S 1.6, 6 runs (100 atoms): 784 to 1,366 s each on 4 vCPUs (AMD EPYC, Intel Xeon).", "r²SCAN+rVV10 relaxation in VASP, 6 runs (100 atoms): 529 to 1,107 s each on 16 vCPUs (AMD EPYC, Intel Xeon).", "r²SCAN response to a field in VASP, 3 runs (100 atoms): 1,917 to 3,189 s each on 16 vCPUs (AMD EPYC).", "r²SCAN+rVV10 force constants in VASP, 3 runs (100 atoms): 632 to 872 s each on 16 vCPUs (AMD EPYC).", "r²SCAN+rVV10 elastic constants in VASP, 6 runs (100 atoms): 700 to 1,390 s each on 16 vCPUs (AMD EPYC, Intel Xeon).", "HSE06 levels in VASP, 4 runs (100 atoms): 151 to 210 s each on 16 vCPUs (Intel Xeon).", "r²SCAN optical spectrum in VASP, 4 runs (100 atoms): 523 to 1,260 s each on 16 vCPUs (AMD EPYC, Intel Xeon).", "r²SCAN response to a field in VASP, with no result: 76 s on 16 vCPUs (Intel Xeon)."]}